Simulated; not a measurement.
{"material": "amorphous SiO₂/largely crystalline HfO₂ with an oxide layer of 75% Li and 25% Ca", "family": "dipole layers between amorphous silica and largely crystalline hafnia", "design": {"dopant": "Li", "codopant": "Ca", "share": 25}, "added_cations_1e14_per_cm2": {"Ca": 1.81, "Li": 5.44}, "method": "Learned potentials made this structure. NEP89 quenched the two films, and PET-MAD relaxed them, and then, with every mass set to 25 u, melted the middle of the stack at 5000 K, held it at 3200 K for 4.5 ps, cooled it to 1400 K in 9 ps and then to 100 K, and relaxed it. r²SCAN at 500 eV (PAW, Γ point, dipole correction) then relaxed it for up to 12 steps, towards 0.12 eV/Å. Atoms tagged 0 stayed where the potentials put them, and those tagged 2 moved as one body. The undoped stacks' and crystalline oxides' values were calculated beforehand in the DFT code, with the same PAW files. A threshold shift is the vacuum step of a blank, which is the same stack with a layer of HfO₂, less this stack's.", "check_against_measurements": "This method missed its check: for six elements, differences between mean shifts were 0.32 V off, where 0.25 was allowed and predicting no change gives 0.44. That supports a large change's direction, and not its size. The other quantities are unchecked. No measured shift was compared for Ca. No measured shift was compared for Li.", "limits": "There is no silicon channel, gate metal or fixed charge, and the layer was put at the interface by hand. The potentials have no explicit long-range electrostatics. PET-MAD's energies favour large dipoles more than r²SCAN's do, so it probably exaggerates differences between layers. The slab's free faces can set its gap. The melt's height is fixed by an assumed volume for each oxide, which the added thickness mostly repeats.", "note": "This is one small glass. Its step scatters from glass to glass by 0.6 to 1.2 V, depending on the layer, so only the mean of many is a prediction. A state's shares are as the DFT code divides it among the atoms, and another division would give other shares.", "zero_of_the_shifts": "The blank only adds HfO₂ to HfO₂, which should shift nothing, yet its vacuum step lies 0.26 ± 0.05 V from that of the stack with no layer, for an unknown cause. So the zero of these shifts is unsure by about that much, and those from the blank were mostly more negative than the measured ones.", "threshold_shift_of_all_cells_V": {"mean": -0.872, "standard_error": 0.086, "cells": 127, "mean_from_the_stack_with_no_layer": -0.613}, "r2SCAN": {"vacuum_step_hafnia_less_silica_eV": -1.208, "slab_gap_eV": 3.777, "highest_filled_state_shares": {"Si": 0.05, "O": 0.93, "Hf": 0.0, "Ca": 0.0, "Li": 0.02}, "lowest_empty_state_shares": {"Si": 0.0, "O": 0.39, "Hf": 0.55, "Ca": 0.05, "Li": 0.0}, "threshold_shift_V": -0.165, "largest_force_left_eV_per_angstrom": 0.383, "dopants": {"Ca": {"effective_coordination_number": 4.88, "oxygen_bond_angstrom": 2.319, "share_of_its_oxygens_on_Si": 0.5, "share_of_its_oxygens_on_Hf": 0.8}, "Li": {"effective_coordination_number": 2.91, "oxygen_bond_angstrom": 1.946, "share_of_its_oxygens_on_Si": 0.88, "share_of_its_oxygens_on_Hf": 0.47}}, "Si_O_Si_bridges": 39, "oxygens_on_one_Si": 18, "O_O_bonds": 0}, "structure_from_the_learned_potentials": {"cell_angstrom": [10.5, 10.5, 28.0], "elements": "Si Si Si O Si O Si O O O O Si Si Si Si O O Si O Si Si O O Si O Si O O Si O O Si O Si O Si Si O Si Si Si O O O O O O O O Si O O O O Si O O O O O O O O O O O O O O O O O O Hf Hf O O O O O O O O O Hf O O O O O O O O Hf O O O Hf O Hf O O Hf O Hf Hf Hf O O O Hf O O Hf Hf O O Hf O O Hf Hf O O O Hf Hf O O Hf Hf O Hf O O O O Hf Hf O O Hf O O Ca O Ca Li O Li O Li Li O Li O Li", "tags": "1011110001110111010111011010011010000100011100000101010010010000010101112111121121112221222121112212112211222222221122221121211112112121121212211111111111111", "positions_angstrom": [[3.332, 5.243, 11.274], [4.583, 10.281, 6.35], [5.456, 7.053, 11.437], [0.475, 0.753, 11.753], [9.642, 8.138, 12.632], [8.259, 4.226, 10.307], [7.96, 3.932, 8.736], [3.571, 0.845, 5.593], [2.392, 4.998, 7.855], [10.266, 4.782, 14.951], [5.851, 7.009, 9.868], [7.525, 6.179, 13.416], [2.43, 1.911, 6.11], [4.036, 8.848, 13.41], [4.265, 2.358, 10.76], [2.093, 2.876, 16.523], [4.439, 0.126, 7.953], [3.305, 2.841, 15.401], [9.932, 1.533, 7.609], [8.775, 3.961, 11.846], [9.902, 1.654, 10.938], [3.375, 7.556, 14.179], [4.771, 2.489, 9.131], [3.021, 6.826, 15.535], [4.806, 5.608, 11.802], [3.667, 1.329, 8.755], [3.112, 6.224, 9.967], [2.744, 3.464, 5.681], [8.448, 7.494, 6.907], [8.939, 6.967, 13.537], [2.855, 9.968, 13.201], [3.612, 7.319, 6.638], [3.306, 3.65, 11.033], [7.721, 10.218, 6.169], [0.664, 5.128, 5.989], [2.115, 6.365, 8.686], [6.062, 6.389, 8.376], [8.755, 2.313, 12.013], [2.249, 4.91, 6.23], [8.604, 1.15, 8.462], [9.87, 1.815, 6.005], [5.258, 1.863, 11.87], [6.744, 7.158, 12.38], [0.622, 6.344, 9.371], [9.361, 3.34, 5.668], [0.924, 1.578, 5.54], [7.606, 2.42, 8.278], [9.434, 7.773, 8.185], [8.337, 8.736, 5.867], [10.298, 7.823, 9.605], [4.711, 6.505, 7.516], [3.182, 1.084, 10.283], [7.852, 10.403, 7.782], [9.281, 9.596, 13.317], [9.651, 4.77, 6.411], [9.295, 4.494, 7.984], [0.963, 8.859, 9.858], [6.132, 10.405, 5.824], [3.072, 6.178, 5.581], [7.716, 4.676, 12.826], [4.128, 8.732, 6.051], [7.008, 7.414, 7.601], [8.808, 6.131, 6.077], [6.715, 4.896, 8.366], [2.352, 7.602, 7.647], [9.398, 7.772, 11.013], [8.712, 0.802, 5.426], [2.191, 5.743, 12.284], [2.51, 1.845, 7.737], [8.866, 0.731, 10.011], [4.404, 8.236, 11.888], [0.079, 2.712, 10.025], [8.613, 1.67, 22.501], [3.322, 7.007, 18.448], [8.262, 10.438, 18.303], [10.27, 4.472, 12.108], [7.16, 3.694, 16.97], [8.582, 3.421, 20.546], [4.2, 1.539, 15.288], [1.946, 8.595, 18.972], [0.928, 8.656, 22.574], [7.305, 0.038, 16.459], [9.857, 10.248, 16.969], [5.252, 9.419, 14.25], [4.737, 5.158, 21.031], [8.616, 8.662, 22.51], [8.58, 10.409, 20.554], [1.934, 10.316, 16.972], [5.857, 3.412, 20.734], [3.367, 1.663, 22.513], [8.586, 6.92, 20.545], [4.424, 1.635, 18.68], [0.612, 6.914, 20.745], [3.146, 3.473, 18.361], [9.996, 7.02, 16.99], [1.957, 5.175, 18.12], [3.368, 8.653, 22.501], [7.326, 6.911, 22.127], [4.366, 6.648, 16.484], [9.993, 5.166, 21.032], [6.909, 6.389, 17.559], [7.312, 8.701, 18.39], [7.321, 3.416, 22.127], [3.334, 6.892, 20.553], [1.162, 4.61, 13.609], [0.589, 1.473, 17.054], [9.993, 8.661, 21.044], [3.327, 10.415, 20.556], [3.328, 3.402, 20.547], [3.366, 5.149, 22.507], [9.993, 1.664, 21.039], [0.926, 1.664, 22.569], [0.923, 5.164, 22.565], [7.324, 10.413, 22.135], [3.119, 0.014, 18.558], [0.749, 8.23, 12.909], [0.605, 3.414, 20.748], [2.078, 10.41, 22.144], [6.177, 8.659, 22.558], [0.606, 10.411, 20.761], [8.518, 3.201, 18.432], [8.506, 7.074, 18.477], [6.172, 5.162, 22.556], [2.193, 7.633, 16.672], [8.613, 5.17, 22.498], [0.647, 8.732, 17.484], [5.959, 5.17, 16.444], [2.086, 5.551, 15.302], [10.016, 3.262, 17.048], [2.076, 6.906, 22.138], [0.82, 10.296, 13.436], [1.915, 1.74, 18.706], [4.736, 1.663, 21.037], [9.777, 8.69, 18.986], [6.174, 1.669, 22.56], [9.782, 1.554, 18.847], [4.312, 3.804, 16.418], [4.744, 8.657, 21.034], [0.33, 5.124, 16.799], [5.852, 10.413, 20.75], [2.609, 3.274, 14.006], [2.077, 3.41, 22.136], [5.858, 6.908, 20.736], [4.432, 5.163, 18.878], [6.149, 8.622, 16.309], [0.413, 0.953, 14.963], [5.918, 1.75, 16.822], [7.026, 1.401, 11.748], [7.26, 1.646, 18.654], [1.943, 7.654, 11.59], [4.437, 8.73, 18.69], [1.64, 10.436, 10.416], [4.537, 0.831, 13.622], [9.455, 5.147, 18.776], [0.088, 4.482, 9.82], [6.682, 6.016, 14.793], [8.846, 10.477, 15.197]]}, "structure_after_r2SCAN": {"cell_angstrom": [10.5, 10.5, 28.0], "elements": "Si Si Si O Si O Si O O O O Si Si Si Si O O Si O Si Si O O Si O Si O O Si O O Si O Si O Si Si O Si Si Si O O O O O O O O Si O O O O Si O O O O O O O O O O O O O O O O O O Hf Hf O O O O O O O O O Hf O O O O O O O O Hf O O O Hf O Hf O O Hf O Hf Hf Hf O O O Hf O O Hf Hf O O Hf O O Hf Hf O O O Hf Hf O O Hf Hf O Hf O O O O Hf Hf O O Hf O O Ca O Ca Li O Li O Li Li O Li O Li", "tags": "1011110001110111010111011010011010000100011100000101010010010000010101112111121121112221222121112212112211222222221122221121211112112121121212211111111111111", "positions_angstrom": [[3.338, 5.282, 11.178], [4.583, 10.281, 6.35], [5.508, 6.996, 11.424], [0.471, 0.757, 11.615], [9.61, 8.049, 12.584], [8.11, 4.19, 10.328], [7.96, 3.932, 8.736], [3.571, 0.845, 5.593], [2.392, 4.998, 7.855], [10.312, 4.633, 14.64], [5.989, 6.946, 9.895], [7.524, 6.116, 13.545], [2.43, 1.911, 6.11], [4.054, 8.922, 13.073], [4.227, 2.404, 10.734], [1.819, 2.915, 16.178], [4.439, 0.126, 7.953], [3.086, 2.669, 15.112], [9.932, 1.533, 7.609], [8.72, 3.98, 11.824], [9.854, 1.666, 10.888], [3.635, 7.601, 13.96], [4.771, 2.489, 9.131], [3.093, 6.703, 15.147], [4.798, 5.576, 11.774], [3.667, 1.329, 8.755], [3.19, 6.273, 9.887], [2.744, 3.464, 5.681], [8.448, 7.494, 6.907], [8.917, 6.945, 13.564], [2.772, 9.889, 12.831], [3.612, 7.319, 6.638], [3.248, 3.693, 10.926], [7.721, 10.218, 6.169], [0.664, 5.128, 5.989], [2.115, 6.365, 8.686], [6.062, 6.389, 8.376], [8.771, 2.33, 12.017], [2.249, 4.91, 6.23], [8.604, 1.15, 8.462], [9.87, 1.815, 6.005], [5.21, 1.952, 11.872], [6.657, 7.092, 12.549], [0.632, 6.314, 9.364], [9.361, 3.34, 5.668], [0.924, 1.578, 5.54], [7.606, 2.42, 8.278], [9.434, 7.773, 8.185], [8.337, 8.736, 5.867], [10.281, 7.768, 9.599], [4.711, 6.505, 7.516], [3.172, 1.101, 10.28], [7.852, 10.403, 7.782], [9.228, 9.561, 13.095], [9.651, 4.77, 6.411], [9.295, 4.494, 7.984], [0.95, 8.792, 9.91], [6.132, 10.405, 5.824], [3.072, 6.178, 5.581], [7.698, 4.64, 12.894], [4.128, 8.732, 6.051], [7.008, 7.414, 7.601], [8.808, 6.131, 6.077], [6.715, 4.896, 8.366], [2.352, 7.602, 7.647], [9.367, 7.646, 10.984], [8.712, 0.802, 5.426], [2.149, 5.792, 12.111], [2.51, 1.845, 7.737], [8.812, 0.718, 10.013], [4.473, 8.235, 11.633], [-0.014, 2.718, 9.94], [8.541, 1.43, 22.026], [3.193, 6.84, 18.013], [8.123, 10.097, 17.802], [10.2, 4.578, 11.889], [6.92, 3.273, 16.35], [8.51, 3.181, 20.072], [3.773, 1.239, 15.142], [1.826, 8.366, 18.513], [0.856, 8.416, 22.1], [7.179, -0.224, 16.004], [9.72, 10.009, 16.489], [5.239, 9.676, 13.802], [4.665, 4.918, 20.556], [8.544, 8.423, 22.036], [8.508, 10.17, 20.08], [1.768, 10.109, 16.553], [5.785, 3.172, 20.26], [3.295, 1.423, 22.038], [8.514, 6.68, 20.071], [4.339, 1.404, 18.272], [0.54, 6.675, 20.271], [3.063, 3.237, 17.971], [10.021, 6.708, 16.578], [1.986, 5.033, 17.785], [3.296, 8.414, 22.026], [7.254, 6.672, 21.653], [4.371, 6.48, 16.184], [9.921, 4.927, 20.558], [7.172, 5.199, 17.939], [7.274, 8.157, 17.534], [7.249, 3.176, 21.652], [3.262, 6.652, 20.078], [1.177, 4.483, 13.31], [0.419, 1.292, 16.711], [9.921, 8.422, 20.569], [3.255, 10.175, 20.082], [3.256, 3.163, 20.073], [3.294, 4.91, 22.032], [9.921, 1.424, 20.565], [0.854, 1.424, 22.095], [0.851, 4.924, 22.09], [7.252, 10.174, 21.66], [3.04, -0.223, 18.081], [0.702, 8.135, 12.93], [0.533, 3.174, 20.274], [2.006, 10.17, 21.67], [6.105, 8.42, 22.084], [0.534, 10.171, 20.286], [8.249, 3.026, 17.948], [8.514, 6.697, 18.012], [6.1, 4.923, 22.082], [2.169, 7.486, 16.217], [8.541, 4.931, 22.023], [0.526, 8.494, 17.006], [5.826, 4.881, 16.529], [2.257, 5.398, 14.832], [9.754, 3.027, 16.598], [2.004, 6.666, 21.663], [0.774, 10.239, 13.247], [1.84, 1.528, 18.25], [4.664, 1.424, 20.562], [9.646, 8.448, 18.514], [6.102, 1.429, 22.085], [9.635, 1.314, 18.392], [4.175, 3.558, 16.082], [4.672, 8.418, 20.56], [0.33, 4.775, 16.527], [5.78, 10.173, 20.276], [2.542, 3.032, 13.641], [2.005, 3.17, 21.661], [5.786, 6.668, 20.262], [4.489, 4.888, 18.369], [6.096, 8.389, 15.529], [0.342, 0.975, 14.653], [5.742, 1.412, 16.342], [6.99, 1.424, 11.79], [7.15, 1.35, 18.164], [1.855, 7.686, 11.493], [4.358, 8.547, 18.277], [1.648, 10.413, 10.348], [4.337, 0.894, 13.354], [9.681, 4.862, 18.382], [0.09, 4.495, 9.864], [6.804, 6.056, 15.013], [8.679, 10.34, 14.815]]}, "run_times": ["melt and quench of 2 cells with the learned potential PET-MAD, 64 runs (157 atoms): 1,968 to 5,883 s each on 4 vCPUs (AMD EPYC, Intel Xeon).", "r²SCAN relaxation, 127 runs (157 atoms): 94 to 970 s each on 16 vCPUs (AMD EPYC, Intel Xeon).", "HSE06 single point, 4 runs (157 atoms): 369 to 795 s each on 16 vCPUs (AMD EPYC, Intel Xeon)."]}